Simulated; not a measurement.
{"formula": "Sr2YFe3O8", "space_group": "P4/mmm", "property": "effective masses", "method": {"name": "r²SCAN+U without spin–orbit coupling or phonons, as the bare bands' conductivity masses, averaged over each edge's carriers at 300 K", "program": "The DFT code and BoltzTraP2 26.3.1"}, "notes": ["A carrier's mass is the harmonic mean over directions.", "The distance to the next band is the least at one k-point, among the states within 0.1 eV of the edge.", "The moments are held in their order, which a real crystal may have lost at 300 K. Another order, even of nearly the same energy, can halve or double a heavy mass.", "Values are capped at 50 mₑ. A heavier mass is only rough, and the interpolation's noise can make it far too light.", "These masses can depend strongly on the U, and with the same U two codes differed by a quarter in one of our tests. Real carriers in such a crystal may hop as small polarons, which are left out.", "The remaining notes are on the crystal's structure and ground state.", "In our tests on oxides, the gap in r²SCAN with a U missed measured ones by 0.5 eV on average, and was about as often too wide as too narrow.", "r²SCAN+U can choose the wrong magnetic order, or give one to a crystal that really has none."], "caution": "Some of these results are doubtful; see the notes after them.", "values": {"electron_mass_mₑ": 3.4, "electron_masses_by_direction_mₑ": {"in the ab plane": 2.3, "along c": 36}, "electron_density_of_states_mass_mₑ": 3.2, "effective_density_of_conduction_states_at_300_K_per_cm3": 1.5e+20, "distance_to_the_next_conduction_band_of_its_spin_eV": 0.22, "hole_mass_mₑ": 0.68, "hole_masses_by_direction_mₑ": {"in the ab plane": 0.45, "along c": "over 50"}, "hole_density_of_states_mass_mₑ": 2.2, "effective_density_of_valence_states_at_300_K_per_cm3": 8.2e+19, "distance_to_the_next_valence_band_of_its_spin_eV": 1.24}, "structure": {"cell": {"a": 3.862, "c": 11.723}, "sites": [["Sr", "2g", 0, 0, 0.3482], ["Y", "1a", 0, 0, 0], ["Fe", "1d", 0.5, 0.5, 0.5], ["Fe", "2h", 0.5, 0.5, 0.163], ["O", "2e", 0, 0.5, 0.5], ["O", "2h", 0.5, 0.5, 0.3199], ["O", "4i", 0, 0.5, 0.119]], "relaxed_in": "r²SCAN+U (U = 2.5 eV on Fe)", "starting_structure": "a calculated one from the Materials Project"}, "ground_state": {"method": "r²SCAN+U", "program": "dft", "energy_above_hull_meV_per_atom": 0, "magnetic_order": "antiferromagnetic"}, "notes_on_the_results": {"notes": ["Holes: 0.45 mₑ in the ab plane and over 50000 along c, with a harmonic mean of 0.68. Their density-of-states mass, with all bands and valleys, is 2.21 mₑ. At the edge's own wavevector, the next band of its spin lies 1.38 eV lower. Among the states within 0.1 eV of the edge, that vertical distance falls to about 1.24 eV.", "The magnetic cell is twice as large as the crystal's primitive cell. That folds the bands, so the next band can be the same one, brought from another wavevector."], "on_the_method": {"known_error": "We have no test on magnets or on bands as narrow as its electrons', whose masses depend strongly on the functional and the U, and whose real carriers often hop as small polarons."}}, "run_times": {"this_property": ["r²SCAN+U single point with band energies, 7 runs (28 atoms, 147 k-points, spin-polarised): from 18 s (bands at 1 k-point) to 2.1 min (bands at 320 k-points) on 16 vCPUs (AMD EPYC), summing to 7.7 min.", "BoltzTraP2, band interpolation and Boltzmann transport (28 atoms, 16 bands, 394 irreducible k-points): 11 s on 4 vCPUs (AMD EPYC).", "Together these used 2.1 vCPU-hours."]}}